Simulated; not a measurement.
{"formula": "C16H18Br2N2Zn", "space_group": "P2_1/m", "property": "relaxed structure and formation energy", "method": {"name": "r²SCAN+rVV10", "program": "dft", "known_error": "On molecular and organic crystals with hydrogen in our tests, none with a Hubbard U, it put 14 formation energies 0.1 eV per atom below their measured enthalpies, and made volumes 5% too small, on average. Its competing phases and elements may have used any of our builds. Put on one zero, their energies agreed within 0.13 meV per atom in nine of ten, but about one magnetic run in fifty ended in another state."}, "notes": ["The hull is built from a list of measured and predicted phases of these elements, in the same method. Most of those were relaxed by a learned potential and then loosely by DFT, which in a few left the potential's cell as it was.", "The formation energy leaves out zero-point energy, which matters with so much hydrogen.", "The cohesive energy is relative to free atoms, and not to free molecules.", "An organic compound can lie far above the hull and still keep, since its bonds change only over high barriers.", "The groups are judged by their atoms' distances, and leave out bonds to metals.", "A label such as N1 counts that element's sites, in the structure's order.", "The formation energy is relative to N₂ molecules, H₂ molecules, hcp Zn, graphite and solid Br₂.", "Our list of phases has no other structure of this formula, so none was compared."], "caution": "Some of these results are doubtful; see the notes after them.", "structure": {"cell": {"a": 9.177, "b": 7.455, "c": 12.313, "beta": 97.32}, "sites": [["N", "2e", 0.0206, 0.25, 0.0797], ["N", "2e", 0.2099, 0.25, 0.9326], ["H", "2e", 0.011, 0.25, 0.4439], ["H", "2e", 0.0842, 0.25, 0.6232], ["H", "2e", 0.1368, 0.25, 0.2812], ["H", "2e", 0.3521, 0.25, 0.6962], ["H", "2e", 0.4233, 0.25, 0.8973], ["H", "2e", 0.506, 0.25, 0.5153], ["H", "2e", 0.5946, 0.25, 0.2405], ["H", "2e", 0.7183, 0.25, 0.078], ["H", "2e", 0.8477, 0.25, 0.9501], ["H", "2e", 0.8983, 0.25, 0.7564], ["H", "4f", 0.1133, 0.5748, 0.4516], ["H", "4f", 0.2683, 0.0397, 0.5179], ["H", "4f", 0.2812, 0.5804, 0.3956], ["H", "4f", 0.4903, 0.6316, 0.6089], ["Zn", "2e", 0.2476, 0.25, 0.0983], ["C", "2e", 0.0176, 0.25, 0.2725], ["C", "2e", 0.0154, 0.25, 0.7835], ["C", "2e", 0.065, 0.25, 0.895], ["C", "2e", 0.1192, 0.25, 0.7105], ["C", "2e", 0.2675, 0.25, 0.75], ["C", "2e", 0.3087, 0.25, 0.8627], ["C", "2e", 0.5513, 0.25, 0.4374], ["C", "2e", 0.7189, 0.25, 0.4605], ["C", "2e", 0.7134, 0.25, 0.2511], ["C", "2e", 0.7841, 0.25, 0.1578], ["C", "2e", 0.7921, 0.25, 0.3562], ["C", "2e", 0.9377, 0.25, 0.1678], ["C", "2e", 0.9455, 0.25, 0.3643], ["C", "2e", 0.9651, 0.25, 0.978], ["C", "4f", 0.2325, 0.5817, 0.4722], ["Br", "4f", 0.3547, 0.5148, 0.17]], "relaxed_in": "r²SCAN+rVV10", "before_relaxation": {"source": "a measured one from the Crystallography Open Database", "space_group": "P2_1/m", "cell": {"a": 9.254, "b": 7.622, "c": 12.375, "beta": 97.06}, "sites": [["N", "2e", 0.0253, 0.25, 0.0799], ["N", "2e", 0.2117, 0.25, 0.932], ["H", "2e", 0.008, 0.25, 0.445], ["H", "2e", 0.091, 0.25, 0.653], ["H", "2e", 0.116, 0.25, 0.281], ["H", "2e", 0.348, 0.25, 0.701], ["H", "2e", 0.41, 0.25, 0.892], ["H", "2e", 0.519, 0.25, 0.499], ["H", "2e", 0.619, 0.25, 0.245], ["H", "2e", 0.73, 0.25, 0.086], ["H", "2e", 0.877, 0.25, 0.958], ["H", "2e", 0.929, 0.25, 0.77], ["H", "4f", 0.137, 0.59, 0.457], ["H", "4f", 0.271, 0.011, 0.52], ["H", "4f", 0.285, 0.576, 0.412], ["H", "4f", 0.486, 0.643, 0.615], ["Zn", "2e", 0.2519, 0.25, 0.0978], ["C", "2e", 0.0165, 0.25, 0.2717], ["C", "2e", 0.0196, 0.25, 0.7859], ["C", "2e", 0.0689, 0.25, 0.896], ["C", "2e", 0.1211, 0.25, 0.7133], ["C", "2e", 0.2659, 0.25, 0.7495], ["C", "2e", 0.3084, 0.25, 0.861], ["C", "2e", 0.5506, 0.25, 0.4304], ["C", "2e", 0.7158, 0.25, 0.4563], ["C", "2e", 0.7166, 0.25, 0.2486], ["C", "2e", 0.7892, 0.25, 0.1566], ["C", "2e", 0.7914, 0.25, 0.3525], ["C", "2e", 0.9395, 0.25, 0.1679], ["C", "2e", 0.9423, 0.25, 0.3619], ["C", "2e", 0.9711, 0.25, 0.9802], ["C", "4f", 0.2381, 0.5865, 0.477], ["Br", "4f", 0.3503, 0.5134, 0.1669]]}}, "values": {"formation_energy_eV_per_atom": -0.132, "energy_above_hull_meV_per_atom": 152, "cohesive_energy_eV_per_atom": 4.74, "band_gap_eV": 1.95, "gap_is_direct": true, "least_direct_gap_eV": 1.95, "density_g_per_cm3": 1.84, "volume_Å3_per_atom": 10.71, "magnetic_order": "none", "covalent_groups_of_non_metals_per_formula_unit": {"C16H18N2": 1}, "dimensions_of_bonding": 0, "is_polar": false, "nearest_neighbours_Å": {"H–C": 1.08, "N–C": 1.29, "C–C": 1.38, "N–Zn": 2.03, "Zn–Br": 2.33}, "neighbours": {"N1 and N2": "2 C at 1.29 to 1.40 Å (120 to 124° apart) and 1 Zn at 2.03 to 2.07 Å", "H1, H2, H3, H4, H5, H6, H7, H8, H9, H10, H11, H12, H13 and H14": "1 C at 1.08 to 1.09 Å", "Zn": "2 N at 2.03 and 2.07 Å (81° apart) and 2 Br at 2.33 Å [ZnN₂Br₂, with angles of 81, 113, 114 and 116°]", "C1, C2, C4, C5, C9, C10 and C13": "1 H at 1.08 to 1.09 Å and 2 C at 1.38 to 1.40 Å (C–C–C 118 to 122°)", "C3 and C12": "1 N at 1.35 to 1.40 Å and 2 C at 1.39 to 1.46 Å", "C6 and C14": "1 H at 1.08 to 1.09 Å, 1 N at 1.29 to 1.33 Å and 1 C at 1.39 to 1.46 Å (N–C–C 118 to 122°)", "C7 and C15": "3 H at 1.09 Å and 1 C at 1.53 to 1.54 Å", "C8": "4 C (1 at 1.52, 1 at 1.53 and 2 at 1.54 Å)", "C11": "3 C (2 at 1.40 and 1 at 1.52 Å)", "Br": "1 Zn at 2.33 Å"}, "lowest_mixture_of_other_formulas": [{"formula": "CH4", "space_group": "I-43m", "share_of_atoms": 0.385, "formation_energy_eV_per_atom": -0.258, "structure_is_from": "the Materials Project"}, {"formula": "C", "share_of_atoms": 0.333}, {"formula": "Zn(NH3)2Br2", "space_group": "Pnma", "share_of_atoms": 0.282, "formation_energy_eV_per_atom": -0.655, "structure_is_by_analogy": true}], "energy_above_that_mixture_meV_per_atom": 152}, "measured": ["Measured at an unlisted temperature: a = 9.254 Å, b = 7.622 Å, c = 12.375 Å and β = 97.06° (Dalton transactions, 2011; COD 7016103). The relaxed volume is 3.5% smaller. In the measured cell, the relaxed fractional coordinates put every atom but H within 0.09 Å of its measured place, and every H within 0.37 Å. A measured place of H is often rough, above all where it was found with X-rays, which hardly see H and put it too near the atom that it is bonded to."], "notes_on_the_results": {"notes": ["DFT reaches this structure both by itself and after a learned potential has taken the relaxation's first steps. No distortion of lower symmetry was looked for, except any that an order of spins or orbitals brings, so the crystal may be unstable against one.", "The strongest bonds, judged by their lengths, form separate ZnC₁₆N₂H₁₈Br₂ groups, and the shortest contact between those is H–H at 2.22 Å. Between atoms other than H it is Br–Br at 3.51 Å.", "No moments survive from a start with parallel spins.", "The band gap is direct, at Γ. The valence bands are as high at the zone-boundary point k = (0, 0, 0.5), to within 0.01 eV. Here k is in the reciprocal axes of the conventional cell.", "In our tests on crystals of molecules, so narrow a gap in r²SCAN+rVV10 was typically 25 to 40% narrower than HSE06's, which may itself be too narrow."]}, "run_times": {"relaxation_and_ground_state": ["The learned potential PET-MAD, first guess at the structure, which DFT may not use (78 atoms): 60 s on 4 vCPUs (AMD EPYC).", "r²SCAN+rVV10 single point, 2 runs (78 atoms, 12 k-points, spin-polarised): 15 s each on 16 vCPUs (AMD EPYC).", "r²SCAN+rVV10 relaxation, 3 runs (78 atoms): from 15 s (48 k-points, 2 steps) to 49 s (12 k-points, 9 steps) on 16 vCPUs, summing to 1.7 min.", "r²SCAN+rVV10 single point with band energies, 2 runs (78 atoms, 12 k-points): 10 s (bands at 20 k-points) and 55 s (bands at 59 k-points) on 16 vCPUs.", "Together these used 56 vCPU-minutes."]}}